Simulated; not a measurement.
{"formula": "Ba2Si3O8", "space_group": "P2_1", "property": "point defect", "of": {"defect": "O vacancy", "site": ["O", "2a", 0.4986, 0.3592, 0.7136]}, "method": {"name": "DD-RSH-CAM supercell at one k-point, with the atoms relaxed from where r²SCAN left them after a search in PBEsol, and corrected for its size, with r²SCAN's changes of energy in a larger supercell of 208 atoms", "program": "VASP 6.6.1, with our DFT code for the band gap and the permittivities, and pydefect 0.10.1 for the correction", "known_error": "Seven anion vacancies' levels were 0.2 eV from measured ones on average; those tests had no larger supercell and no relaxation in the hybrid."}, "notes": ["Only the nearest neighbours are listed, so longer bonds may be left out. An element's sites are numbered in the order in which the structure lists them.", "In our tests on nine oxides of Zn, Cd or main-group metals, DD-RSH-CAM's gap was always wider than the measured one, by 0.7 eV on average. So this gap may be too wide, and levels may lie nearer one edge or both than is given.", "The remaining notes are on the crystal's structure and ground state.", "The gap in r²SCAN is typically 20 to 30% too narrow, by our tests."], "caution": "Some of these results are doubtful; see the notes after them.", "values": {"host_band_gap_eV": 8.77, "stable_charges": null, "transition_levels": [{"charges": "+2/0", "above_valence_band_eV": null, "below_conduction_band_eV": null}]}, "structure": {"cell": {"a": 12.47, "b": 4.693, "c": 13.992, "beta": 93.49}, "sites": [["Ba", "2a", 0.0819, 0, 0.1107], ["Ba", "2a", 0.083, 0.9547, 0.6112], ["Ba", "2a", 0.356, 0.4678, 0.5308], ["Ba", "2a", 0.3568, 0.4554, 0.0329], ["Si", "2a", 0.1498, 0.0221, 0.3886], ["Si", "2a", 0.1506, 0.9311, 0.8884], ["Si", "2a", 0.2236, 0.4323, 0.7752], ["Si", "2a", 0.224, 0.5289, 0.2758], ["Si", "2a", 0.4715, 0.5256, 0.812], ["Si", "2a", 0.475, 0.5268, 0.3123], ["O", "2a", 0.0293, 0.9531, 0.4153], ["O", "2a", 0.0309, 0.0097, 0.9152], ["O", "2a", 0.1409, 0.6031, 0.8424], ["O", "2a", 0.1469, 0.356, 0.3475], ["O", "2a", 0.184, 0.8576, 0.2898], ["O", "2a", 0.1898, 0.1003, 0.7923], ["O", "2a", 0.213, 0.4494, 0.1659], ["O", "2a", 0.2135, 0.499, 0.6644], ["O", "2a", 0.2352, 0.9539, 0.9787], ["O", "2a", 0.2347, 0.9815, 0.4778], ["O", "2a", 0.3428, 0.49, 0.8272], ["O", "2a", 0.3457, 0.4971, 0.3253], ["O", "2a", 0.4649, 0.9468, 0.5886], ["O", "2a", 0.4657, 0.9443, 0.0901], ["O", "2a", 0.4962, 0.8587, 0.7855], ["O", "2a", 0.4986, 0.3592, 0.7136]], "relaxed_in": "r²SCAN", "starting_structure": "a calculated one from the Materials Project"}, "ground_state": {"method": "r²SCAN", "program": "our DFT code", "energy_above_hull_meV_per_atom": 0, "magnetic_order": "none"}, "notes_on_the_results": {"notes": ["Charges from +2 to 0 were calculated, in a supercell of 104 atoms whose images lie 9.4 Å apart. There, at one mean-value k-point, away from Γ, VASP relaxed 20 defect structures with PBEsol, and then, with r²SCAN, the best at each charge that the defect held. A relaxation stops, often at its first step in the second functional, once it is predicted to gain under 4 meV more in the first or 8 meV in the second, and that gain is counted. One that runs out of steps may have up to 50 meV left. The size correction (after Kumagai and Oba) uses a static permittivity of 6.8 to 10.0 by axis. Each of three sites of O had its own search through the charges. The numbers here are for the site O16, on which the defect costs least in r²SCAN, to within 0.1 eV, in mid-gap. Of the 16 sites that O has, only three were calculated.", "VASP then relaxed the perfect cell and three of the defect's structures in DD-RSH-CAM, on the same lattice. The perfect cell's atoms moved by up to 0.10 Å, which gained 0.91 eV, and the defect's structures were given the same moves beforehand. The valence-band top is the perfect cell's highest level, moved by r²SCAN's step from its k-point to the true top. The gap of 8.77 eV is DD-RSH-CAM's by our DFT code on r²SCAN's structure, plus the 0.03 eV by which relaxing widened it at the cell's k-point. DD-RSH-CAM's share of exact exchange falls from 100% at short range to 37% at long range, which is the inverse of the crystal's electronic permittivity, and is half way between at 0.4 Å.", "The study in r²SCAN has these doubts. At a charge of +2, but for the move of the valence-band top to HSE06's, holes are bound hardly more deeply than in the perfect crystal, if at all, and may lie on the host. So that charge isn't counted. Whether a charge more positive than 0 is stable isn't known, since that turns on an energy that this method can't give. The hybrid started only from its structures, so a level beside a charge of +2 isn't settled here either.", "With r²SCAN, VASP also relaxed the states that are stable or nearly so in a larger supercell, of 208 atoms whose images lie 15.6 Å apart, and corrected them likewise. That changed their energies by −0.28 eV at +2, −0.04 eV at +1 and −0.01 eV at 0. DD-RSH-CAM wasn't run in that cell, and its energies at those charges are given the same changes. A still larger cell might move a level by up to as much again, either way.", "As the Fermi level rises through the gap, the defect's charge seems to go from +2 to 0. (+2/0) isn't settled, and came out 3.32 eV above the valence-band top and 5.44 eV below the conduction-band bottom. It takes more than one electron at once (negative U), and there the charge +1 lies 0.53 eV higher. No negative state was found to be stable in the gap.", "Counting from the valence-band top, the study from r²SCAN's energies, in HSE06's gap of 6.3 eV, has (+2/0) at 1.51 eV. That puts (+2/0) 4.78 eV below HSE06's conduction-band bottom. Not all of that study's levels are settled.", "At a charge of +2, one Si atom nearby moves 1.0 Å away from the site, and then has 4 O at 1.53 to 1.81 Å, while one other Si atom moves 0.8 Å away from the site. At a charge of 0, its 2 nearest Si (at first 1.62 Å away) move about 0.25 Å inwards.", "The defect's own relaxation in DD-RSH-CAM gained 0.20 eV at +2, 0.07 eV at +1 and 0.05 eV at 0.", "No run was made at a negative charge, since the search stops where PBEsol shows no level of the defect's own for more electrons, so such a state isn't ruled out.", "The levels on the other sites are only for information, and are from r²SCAN's energies in the first supercell, counted from HSE06's valence-band top. On O9 it costs 0.33 eV more in mid-gap, and has (+2/+1) at 1.94 eV; (+1/0) at 3.07 eV. On O4 it costs 0.16 eV more in mid-gap, and has (+2/+1) at 1.58 eV; (+1/0) at 1.61 eV. Another site is within 0.1 eV of the cheapest somewhere in the gap, and its donor and deepest levels may differ from the reported site's by over 0.25 eV, so the real crystal may have both sites' levels."]}, "run_times": {"this_property": ["Our DFT code, r²SCAN DFPT permittivity and Born charges with their ground state (52 atoms, 12 k-points, further k-points of its own for the field's response): 54 s on 16 vCPUs (AMD EPYC).", "Our DFT code, RPA@r²SCAN dielectric matrix at one q-point with its ground state (52 atoms, 2 k-points, 3,409 empty bands, 100 eV screening cutoff): 6.4 min on 16 vCPUs (AMD EPYC).", "Our DFT code, DD-RSH-CAM single point (52 atoms, 6 k-points): 3.0 min on 32 vCPUs (AMD EPYC).", "Our DFT code, DD-RSH-CAM's screened stand-in single point with band energies (52 atoms, 6 k-points, bands at 6 k-points): 6.5 min on 32 vCPUs (AMD EPYC).", "Our DFT code, r²SCAN single point (52 atoms, 12 k-points): 16 s on 16 vCPUs (AMD EPYC).", "Our DFT code, HSE06 single point with band energies (52 atoms, 6 k-points, bands at 6 k-points): 6.8 min on 32 vCPUs (AMD EPYC).", "Our DFT code, r²SCAN single point with band energies (52 atoms, 30 k-points, bands at 4 k-points): 24 s on 16 vCPUs (AMD EPYC).", "Our DFT code, r²SCAN DFPT Γ-point phonons, permittivity and Born charges with their ground state (52 atoms, 12 k-points, further k-points of its own for the field's response): 7.2 min on 16 vCPUs (AMD EPYC).", "pydefect, finite-size charge corrections, 22 runs: 2 to 4 s each on 4 vCPUs, summing to 79 s.", "Its runs, timed or not, include those on the perfect crystal, and the semilocal search for the defect's structures."]}}